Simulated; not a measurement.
{"formula": "Sc4BiSb3", "space_group": "I4/mmm", "property": "orbital make-up of the electronic states", "method": {"name": "r²SCAN+rVV10, with Löwdin's projections of the states", "program": "our DFT code", "known_error": "In our tests on 61 crystals, our DFT code and VASP agreed within 0.05 eV on a centre and 1 point on a share nine times in ten, but another choice of orbitals often changes a share by 10 to 60% of itself, and typically moves a centre by 0.1 eV, or by 0.3 for an early metal's d and 0.7 for a metal's p."}, "notes": ["Our DFT code projects the states on free atoms' orbitals, made orthogonal by Löwdin's method, and our own script averages over energy, so counts and shares are approximate.", "A shell's centre is the mean energy of the middle 80% of its filled states, over all its element's atoms, and its marks are the means around their 10% and 90% points. Its count includes its share of the bonds, so a formally empty shell has one too.", "Energies are from the Fermi level, and states are counted down to −17 eV. A shell may have gaps between its marks, so its centre is a mean and needn't be a level. Weight in a distant band can pull a mark far out, and the centre too.", "Densities of states are of both spins, and are converged to about 5%, except beside narrow peaks and in dips. Those at the Fermi level are averaged over about 0.1 eV, so beside a steep edge they take in its tail.", "The rest of the states lies in shells that aren't named, such as most elements' outer s, or in no orbital, as between the atoms. Most metals' empty p shells aren't projected on, so their neighbours' counts and shares take in part of that weight.", "The d shell of Sc is wide enough to take in part of the neighbours' states, so its weight in the filled states and at the Fermi level can be too high.", "These states are calculated without spin–orbit coupling, which would split Bi 6p and Sb 5p."], "values": {"filled_shells": {"Sc 3d": {"electrons_per_atom": 1.8, "centre_eV": -2.19, "lower_mark_eV": null, "upper_mark_eV": -0.9}, "Bi 6s": {"electrons_per_atom": 1.7, "centre_eV": -11.1, "lower_mark_eV": -11.4, "upper_mark_eV": -9.5}, "Bi 6p": {"electrons_per_atom": 4.0, "centre_eV": -2.47, "lower_mark_eV": -4.1, "upper_mark_eV": -1.2}, "Sb 5s": {"electrons_per_atom": 1.6, "centre_eV": -9.41, "lower_mark_eV": -10.0, "upper_mark_eV": -8.1}, "Sb 5p": {"electrons_per_atom": 4.0, "centre_eV": -2.56, "lower_mark_eV": -4.1, "upper_mark_eV": -1.3}}, "states_at_the_fermi_level_per_eV_per_atom": 0.15, "mean_states_per_eV_per_atom_in_ranges_from_the_fermi_level": {"−1.5 to 0 eV": 0.37, "−0.3 to 0 eV": 0.13, "0 to 0.3 eV": 0.16, "0 to 1.5 eV": 0.55}, "shares_at_the_fermi_level_percent": {"Sc 3d": 67, "Sb 5p": 20, "Bi 6p": 8, "the rest": 4}, "states_at_the_fermi_level_per_eV_per_atom_of_its_element": {"Sc 3d": 0.21, "Bi 6s": 0.001, "Bi 6p": 0.095, "Sb 5s": 0.001, "Sb 5p": 0.083}}, "structure": {"cell": {"a": 5.892, "c": 11.774}, "sites": [["Sc", "4c", 0, 0.5, 0], ["Sc", "4e", 0, 0, 0.2529], ["Bi", "2a", 0, 0, 0], ["Sb", "2b", 0, 0, 0.5], ["Sb", "4d", 0, 0.5, 0.25]], "relaxed_in": "r²SCAN+rVV10", "starting_structure": "a calculated one from the Alexandria database"}, "ground_state": {"method": "r²SCAN+rVV10", "program": "our DFT code", "energy_above_hull_meV_per_atom": 5, "magnetic_order": "none"}, "notes_on_the_results": {"notes": ["Part of Sc 3d lies far down, among the s bands, which pull its lower mark down to −6.2 eV, so that isn't given as a value.", "Within 1.5 eV of the Fermi level the density of states, per eV and atom and averaged over about 0.1 eV, is highest (1.38) at the upper end of that range. Within 1.5 eV of the Fermi level it is lowest (0.13) at −0.10 eV."]}, "run_times": {"this_property": ["Our DFT code, r²SCAN+rVV10 single point with density of states (8 atoms, 7×7×7 k-mesh, 13×13×13 k-mesh for the density of states): 21 s on 16 vCPUs (AMD EPYC)."]}}